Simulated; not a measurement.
{"formula": "BaAg2Se2", "space_group": "P-3m1", "property": "Seebeck coefficient against doping and temperature", "of": {"carriers": "holes"}, "method": {"name": "Boltzmann equation at a constant relaxation time, on HSE06's bands with spin–orbit coupling, as our own script fitted them to its levels and r²SCAN's", "program": "The DFT code and BoltzTraP2 26.3.1", "known_error": "In our only tests with gaps over 1 eV in r²SCAN, on three oxides and TiCoSb, whose gaps reach 2.2 eV, it fell short of all 14 measured coefficients, typically by a third."}, "notes": ["BoltzTraP2 interpolated the bands from 92 k-points that symmetry leaves distinct, and misses further points near the edges by about 1 meV.", "Each mass is that of one parabolic band with as many holes and the same conductivity or Seebeck coefficient.", "The values without an axis are for grains of all orientations side by side.", "While one sign of carrier conducts, the coefficient depends on how the relaxation time changes with energy, and not on its length. The second set of values has scattering in proportion to the density of states, which in doped crystals missed measurements by more, nearly always falling short, and sometimes had the wrong sign.", "Doping only moves the Fermi level in the static crystal's bands, which is crude at 10²¹ per cm³. Phonon drag and polarons are left out, and whether the crystal can be so doped or so heated isn't calculated.", "The remaining notes are on the crystal's structure and ground state.", "r²SCAN+rVV10 puts Cu's and Ag's filled d levels too high, so such a compound's gap is typically 0.6 to 1.1 eV too narrow, and can close."], "caution": "Some of these results are doubtful; see the notes after them.", "values": {"net_doping_per_cm3": [1e+18, 1e+19, 1e+20, 1e+21], "seebeck_coefficient_microvolt_per_K": {"300 K": [421, 242, 126, 53], "600 K": [584, 390, 219, 102], "900 K": [674, 477, 291, 143]}, "seebeck_coefficient_with_scattering_by_density_of_states_microvolt_per_K": {"300 K": [311, 132, 45, 19], "600 K": [450, 258, 108, 40], "900 K": [539, 344, 169, 61]}, "seebeck_coefficient_by_axis_microvolt_per_K": {"a": {"300 K": [410, 231, 120, 52], "600 K": [574, 380, 213, 103], "900 K": [669, 472, 287, 145]}, "c": {"300 K": [465, 280, 138, 53], "600 K": [609, 413, 232, 100], "900 K": [686, 489, 298, 139]}}, "conductivity_over_relaxation_time_1e18_per_ohm_m_s": {"300 K": [0.048, 0.45, 3.5, 30], "600 K": [0.037, 0.36, 3.4, 29], "900 K": [0.033, 0.32, 3.2, 29]}, "conductivity_over_relaxation_time_by_axis_1e18_per_ohm_m_s": {"a": {"300 K": [0.057, 0.51, 3.7, 29], "600 K": [0.039, 0.39, 3.5, 29], "900 K": [0.034, 0.34, 3.2, 29]}, "c": {"300 K": [0.031, 0.31, 3.1, 30], "600 K": [0.031, 0.31, 3.1, 30], "900 K": [0.03, 0.3, 3.0, 28]}}, "undoped_seebeck_coefficient_microvolt_per_K": {"900 K": -540}, "undoped_seebeck_coefficient_with_scattering_by_density_of_states_microvolt_per_K": {"900 K": -846}, "undoped_seebeck_coefficient_by_axis_microvolt_per_K": {"a": {"900 K": -538}, "c": {"900 K": -544}}, "undoped_conductivity_over_relaxation_time_1e18_per_ohm_m_s": {"900 K": 0.00035}, "undoped_conductivity_over_relaxation_time_by_axis_1e18_per_ohm_m_s": {"a": {"900 K": 0.00036}, "c": {"900 K": 0.00033}}, "undoped_carriers_of_each_sign_per_cm3": {"900 K": 2100000000000000.0}, "fermi_level_below_the_valence_band_top_eV": {"300 K": [-0.06, 0.01, 0.1, 0.3], "600 K": [-0.19, -0.07, 0.06, 0.29], "900 K": [-0.37, -0.19, 0.0, 0.26]}, "conductivity_mass_in_electron_masses": {"300 K": [0.58, 0.63, 0.8, 0.95], "600 K": [0.77, 0.78, 0.84, 0.96], "900 K": [0.86, 0.87, 0.89, 0.98]}, "seebeck_mass_in_electron_masses": {"300 K": [0.57, 0.64, 1.0, 1.8], "600 K": [1.0, 1.0, 1.2, 1.8], "900 K": [1.4, 1.4, 1.5, 1.9]}, "highest_power_factor_over_relaxation_time_1e10_W_per_m_K2_s": {"300 K": 8.2, "600 K": 31, "900 K": 59}, "doping_at_that_power_factor_per_cm3": {"300 K": 1e+21, "600 K": 1e+21, "900 K": 1e+21}, "seebeck_coefficient_at_that_power_factor_microvolt_per_K": {"300 K": 53, "600 K": 102, "900 K": 143}, "with_a_coefficient_of_at_least_100_microvolt_per_K": {"highest_power_factor_over_relaxation_time_1e10_W_per_m_K2_s": {"300 K": 6.4}, "doping_at_that_power_factor_per_cm3": {"300 K": 2e+20}, "seebeck_coefficient_at_that_power_factor_microvolt_per_K": {"300 K": 101}}, "gap_of_these_bands_eV": 1.5}, "structure": {"cell": {"a": 4.512, "c": 7.425}, "sites": [["Ag", "2d", "1/3", "2/3", 0.3744], ["Ba", "1a", 0, 0, 0], ["Se", "2d", "1/3", "2/3", 0.7434]], "relaxed_in": "r²SCAN+rVV10", "starting_structure": "a calculated one from the Alexandria database"}, "ground_state": {"method": "r²SCAN+rVV10", "program": "dft", "energy_above_hull_meV_per_atom": 18, "magnetic_order": "none"}, "notes_on_the_results": {"notes": ["The bands are r²SCAN's, corrected by a fit to HSE06's own levels at 50 k-points. Near the edges the fit misses a point that is left out of it by about 2 meV, on average.", "The bands have a gap of 1.50 eV, against a gap of 1.04 eV in r²SCAN with spin–orbit coupling.", "Within 0.3 eV of their top, the valence bands have maxima at Γ (one valley) and at Γ (one valley, 0.10 eV lower).", "The undoped values hang on the gap, and the coefficient above all on the assumption that electrons and holes have the same relaxation time. At 900 K they hold only for a perfect crystal, since a real one's defects can outnumber so few carriers. At 900 K the coefficient can be tens of μV/K off, since the sums count no state over 18 kT from the Fermi level. At 300 and 600 K the gap is too wide for the sums to give them.", "The highest power factor is sought among the dopings of 10¹⁷ to 10²¹ per cm³ that give the coefficient the carriers' own sign, and leave the Fermi level within 0.5 eV of the gap. At 300, 600 and 900 K it is still rising at one of those limits. At 300 K its coefficient is under 100 μV/K in size, so the carriers' own conduction of heat would leave a poor thermoelectric.", "The remaining notes are on the crystal's structure and ground state.", "The crystal lies 18 meV per atom above another structure of this formula, one built by analogy with a form of BaAg₂Te₂, in space group Pnma."]}, "run_times": {"this_property": ["r²SCAN single point, 2 runs (5 atoms): 5 s (75 k-points) and 6 s (320 k-points) on 4 vCPUs (AMD EPYC).", "r²SCAN single point with band energies, 2 runs (5 atoms, 75 k-points): 6 s (bands at 7 k-points) and 11 s (bands at 68 k-points) on 4 vCPUs (AMD EPYC).", "r²SCAN+SOC single point with band energies, 5 runs (5 atoms, 75 k-points): from 9 s (bands at 4 k-points) to 28 s (bands at 40 k-points) on 4 vCPUs (Intel Xeon), summing to 75 s.", "r²SCAN+SOC single point with band energies (5 atoms, 75 k-points, bands at 57 k-points): 11 s on 16 vCPUs (Intel Xeon).", "Gaussian-process model of a hybrid's correction to the bands, 3 runs: 1 s each on 4 vCPUs (AMD EPYC), summing to 3 s.", "HSE06+SOC single point with band energies, 2 runs (5 atoms, 36 k-points, light settings): 63 s (bands at 24 k-points) and 2.1 min (bands at 19 k-points) on 16 vCPUs (Intel Xeon).", "BoltzTraP2, band interpolation and Boltzmann transport (5 atoms, 6 bands, 92 irreducible k-points): 4 s on 4 vCPUs (AMD EPYC).", "BoltzTraP2, band interpolation and search for valleys (5 atoms, 6 bands, 92 irreducible k-points): 2 s on 4 vCPUs (AMD EPYC).", "Together these used 61 vCPU-minutes."]}}